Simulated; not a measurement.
{"formula": "TlBi3O4Br2", "space_group": "Amm2", "property": "relaxed structure and formation energy", "method": {"name": "r²SCAN", "program": "dft", "known_error": "On oxides and halides in our tests, it missed measured formation enthalpies by 0.07 eV per atom and volumes by 1% on average. Its competing phases and elements may have used any of our builds. Put on one zero, their energies agreed within 0.13 meV per atom in nine of ten, but about one magnetic run in fifty ended in another state."}, "notes": ["A learned potential took the relaxation's first steps, and DFT finished it. No distortion of lower symmetry was looked for, except any that an order of spins or orbitals brings, so the crystal may be unstable against one.", "The values with spin–orbit coupling rest on a further run, with no atom moved. All the others leave it out. In our tests on four compounds of Pb, formation energies lay 0.12 eV per atom below measured enthalpies on average without the coupling, and 0.03 below with it.", "The hull is built from a list of measured and predicted phases of these elements, in the same method. Most of those were relaxed by a learned potential and then loosely by DFT, which in a few left the potential's cell as it was.", "Without spin–orbit coupling, which lowers free atoms of Tl, Pb, Bi and Po, the cohesive energy is too high.", "A label such as Bi1 counts that element's sites, in the structure's order.", "The gap in r²SCAN is typically 20 to 30% too narrow, by our tests.", "With spin–orbit coupling a gap in r²SCAN is usually too narrow, so it needn't be nearer the real one than the gap without."], "values": {"formation_energy_eV_per_atom": -1.226, "energy_above_hull_meV_per_atom": 9, "cohesive_energy_eV_per_atom": 3.52, "band_gap_eV": 1.9, "gap_is_direct": false, "least_direct_gap_eV": 2.44, "density_g_per_cm3": 8.21, "volume_Å3_per_atom": 21.33, "magnetic_order": "none", "formation_energy_with_spin_orbit_eV_per_atom": -1.077, "band_gap_with_spin_orbit_eV": 1.6, "least_direct_gap_with_spin_orbit_eV": 2.14, "dimensions_of_bonding": 3, "is_polar": true, "nearest_neighbours_Å": {"Bi–O": 2.2, "Tl–O": 2.71, "Bi–Br": 3.34, "Tl–Br": 3.41}, "neighbours": {"Tl": "4 O at 2.71 Å and 4 Br (2 at 3.41 and 2 at 3.50 Å) [TlO₄Br₄ square antiprism]", "Bi1 and Bi3": "4 O at 2.27 to 2.28 Å and 4 Br at 3.34 to 3.44 Å", "Bi2": "4 O at 2.20 Å, 4 Bi (2 at 3.58 and 2 at 3.59 Å) and 4 Br (2 at 3.79 and 2 at 3.91 Å) [1 more Br at 4.20 Å]", "O": "3 Bi (1 at 2.20, 1 at 2.27 and 1 at 2.28 Å) and 1 Tl at 2.71 Å", "Br1": "6 Bi (2 at 3.34, 2 at 3.35 and 2 at 3.91 Å) and 2 Tl at 3.50 Å", "Br2": "2 Tl at 3.41 Å and 4 Bi at 3.44 Å"}, "shortest_distances_of_other_pairs_Å": {"Tl–Bi": 3.9}, "lowest_mixture_of_other_formulas": [{"formula": "Bi24O31Br10", "space_group": "P1", "share_of_atoms": 0.5, "formation_energy_eV_per_atom": -1.3, "structure_is_from": "the Materials Project"}, {"formula": "Bi5O7Br", "space_group": "Cmce", "share_of_atoms": 0.3, "formation_energy_eV_per_atom": -1.299, "structure_is_from": "the Materials Project"}, {"formula": "TlBr", "space_group": "Cmcm", "share_of_atoms": 0.2, "formation_energy_eV_per_atom": -0.975, "structure_is_from": "the Materials Project"}], "energy_above_that_mixture_meV_per_atom": 9}, "structure": {"cell": {"a": 5.636, "b": 5.622, "c": 13.463}, "sites": [["Tl", "2a", 0, 0, 0], ["Bi", "2a", 0, 0, 0.2895], ["Bi", "2b", 0.5, 0, 0.4543], ["Bi", "2b", 0.5, 0, 0.7901], ["O", "8f", 0.2617, 0.2382, 0.3715], ["Br", "2a", 0, 0, 0.6555], ["Br", "2b", 0.5, 0, 0.1427]], "relaxed_in": "r²SCAN", "before_relaxation": {"source": "a calculated one, made by putting other elements into a structure from the Materials Project or the Crystallography Open Database and relaxing it with the learned potential PET-OMat", "space_group": "Amm2", "cell": {"a": 5.707, "b": 5.681, "c": 13.725}, "sites": [["Tl", "2a", 0, 0, 0], ["Bi", "2a", 0, 0, 0.2886], ["Bi", "2b", 0.5, 0, 0.451], ["Bi", "2b", 0.5, 0, 0.7887], ["O", "8f", 0.2607, 0.2395, 0.3702], ["Br", "2a", 0, 0, 0.6565], ["Br", "2b", 0.5, 0, 0.1439]]}}, "notes_on_the_results": {"notes": ["Through its 4 O and 4 Br, Tl shares faces with 5 Bi, edges with 8 Bi, and corners with 4 Tl and 4 Bi. Through its 4 O and 4 Br, Bi1 shares faces with 1 Tl and 4 Bi, edges with 2 Tl and 6 Bi, and corners with 4 Tl and 4 Bi. Through its 4 O and 4 Br, Bi2 shares faces with 4 Tl and 1 Bi, edges with 8 Bi, and corners with 8 Bi. Through its 4 O and 4 Br, Bi3 shares faces with 5 Bi, edges with 6 Tl and 2 Bi, and corners with 8 Bi.", "The formation energy is relative to hcp Tl, rhombohedral Bi, O₂ molecules and solid Br₂.", "Another structure of this formula, one from our own calculations in space group P4/mmm, lies 2 meV per atom below the crystal, which counts as a tie, and its volume is about 2% smaller.", "No moments survive from a start with parallel spins.", "The band gap is indirect, from a point near k = (0.5, 0.54, 0) to Γ. The least direct gap lies at Γ. Here k is in the reciprocal axes of the conventional cell."]}, "run_times": {"relaxation_and_ground_state": ["r²SCAN single point, 2 runs (10 atoms): 11 s (36 k-points) and 21 s (48 k-points, spin-polarised) on 4 vCPUs (Intel Xeon).", "r²SCAN relaxation (10 atoms, 48 k-points, 6 steps): 33 s on 4 vCPUs (Intel Xeon).", "r²SCAN relaxation (10 atoms, 200 k-points, 2 steps): 9 s on 16 vCPUs (AMD EPYC).", "r²SCAN single point with band energies, 2 runs (10 atoms, 48 k-points): 18 s (bands at 83 k-points) and 19 s (bands at 17 k-points) on 4 vCPUs.", "r²SCAN+SOC single point with band energies, 2 runs (10 atoms, 36 k-points): 15 s (with a search for the band edges over many further k-points) and 17 s (bands at 12 k-points) on 16 vCPUs (Intel Xeon).", "Together these used 18 vCPU-minutes."]}}